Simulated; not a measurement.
{"formula": "CsNaMgI4", "space_group": "P2_1/m", "property": "Bader charges", "method": {"name": "r²SCAN+rVV10, with Bader's analysis of the density", "program": "our DFT code", "known_error": "In our tests on over 100 crystals, our DFT code's and VASP's mean charges of an element differed by 0.01 e in the median, and by about 0.3 e at most, in perchlorates, where our DFT code's match a calculation with all the electrons."}, "notes": ["A Bader charge is not an oxidation state: in a salt it's usually smaller, and in an alloy it also counts how the atoms share the space.", "Our own script averages the atoms' charges, and gives any maximum of the density on a bond between two like atoms of a non-metal or metalloid to those atoms.", "The values leave out spin–orbit coupling.", "The remaining notes are on the crystal's structure and ground state.", "The gap of a halide in r²SCAN+rVV10 is typically 25 to 35% too narrow, by our tests.", "With spin–orbit coupling a gap in r²SCAN+rVV10 is usually too narrow, so it needn't be nearer the real one than the gap without."], "structure": {"cell": {"a": 7.418, "b": 8.144, "c": 10.243, "beta": 108.13}, "sites": [["Cs", "2e", 0.2272, 0.25, 0.057], ["Na", "2e", 0.2023, 0.25, 0.5421], ["Mg", "2e", 0.7823, 0.25, 0.6769], ["I", "2e", 0.5358, 0.25, 0.4213], ["I", "2e", 0.6222, 0.25, 0.8811], ["I", "4f", 0.0336, -0.0052, 0.7166]], "relaxed_in": "r²SCAN+rVV10", "starting_structure": "a calculated one from the Alexandria database"}, "values": {"mean_charges_e": {"Cs": 0.84, "Na": 0.88, "Mg": 1.65, "I": -0.84}, "mean_basin_volumes_Å3": {"Cs": 41.1, "Na": 11.4, "Mg": 6.9, "I": 57.9}}, "ground_state": {"method": "r²SCAN+rVV10", "program": "our DFT code", "energy_above_hull_meV_per_atom": 49, "magnetic_order": "none"}, "run_times": {"this_property": ["Our DFT code, r²SCAN+rVV10 single point with Bader charges (14 atoms, 72 k-points): 18 s on 16 vCPUs (Intel Xeon)."]}}